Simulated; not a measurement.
{"formula": "Zn2SnO4", "space_group": "P4_122", "property": "band gap's change with temperature", "method": {"name": "the non-adiabatic theory of Allen, Heine and Cardona, with r²SCAN's electrons and harmonic phonons from displaced atoms in a supercell, and a learned potential's thermal expansion", "program": "VASP 6.6.1, with our DFT code for the Born charges, the electronic permittivity and the expansion's effect on the gap; UPET 0.3.1 for the learned potentials; phonopy 4.13.0 to test the phonons; and our own scripts for the force constants, the longest polar waves, Fröhlich's estimate and the expansion", "known_error": "In our tests on tetrahedral group IV, III–V and II–VI semiconductors, 12 slopes near 300 K were typically 12% off measurement, mostly too gentle, and 15 zero-point shifts 40% off (most against the values in Miglio et al., arXiv:2011.12765), mostly too large in size, but other crystals may err far more: in LiH the method missed nearly all of the gap's measured fall from 0 to 300 K."}, "notes": ["Each shift, and each change of the cell, is from the static crystal, whose atoms are at rest. A band edge's shift is positive upward in energy. The edges' wave vectors are the ground state's, and a real or warm crystal may order its valleys otherwise. Excitons, spin–orbit coupling and the phonons' anharmonicity are left out.", "The thermal expansion is by the quasi-harmonic approximation to first order, in the learned potential PET-OMAD, on a structure that the potential relaxed and DFT didn't. Its strains are put on the cell that is given, and DFT gives their effect on the gap.", "Such potentials' expansions are typically 10 to 20% off measurement, and sometimes far more, and they often err on which axis expands more.", "The phonons were calculated in one supercell, of 112 atoms and with one wave vector for its electrons, and interpolated to a mesh of 12×12×12, with a correction for longer polar waves.", "A broadening of the levels by 20 meV leaves the polar phonons' part of the slope unsure by about 20%, and usually too steep.", "The interpolation has the atoms' dipoles but not their quadrupoles, which overstates the piezoelectric coupling to sound, and can steepen the gap's fall by a few hundredths of a meV/K.", "Fröhlich's binding, αħω, is what the field of the polar phonons alone would give a carrier at its band edge, and is only for comparison. Its mass is the square of the mean of √m over directions and over the edge's bands, a polar phonon's energy from the edge.", "The gap at 300 K is the ground state's gap without spin–orbit coupling plus the shift, so it has that gap's error.", "The remaining notes are on the crystal's structure and ground state.", "The gap of an oxide of Zn, Cd, In or tetravalent Sn in r²SCAN is often half the real one."], "caution": "Some of these results are doubtful; see the notes after them.", "structure": {"cell": {"a": 6.133, "c": 8.616}, "sites": [["Zn", "4a", 0, 0.2248, 0], ["Zn", "4c", 0.2539, 0.2539, 0.375], ["Sn", "4b", 0.5, 0.2339, 0], ["O", "8d", 0.0103, 0.2553, 0.756], ["O", "8d", 0.2574, 0.4775, 0.9901]], "relaxed_in": "r²SCAN", "starting_structure": "a calculated one from the Alexandria database"}, "values": {"slope_at_300_K_meV_per_K": -0.69, "zero_point_shift_meV": -411, "shift_at_300_K_meV": -520, "change_from_0_to_300_K_meV": -109, "band_gap_at_300_K_in_r²SCAN_eV": 1.49, "by_vibrations_at_a_fixed_lattice": {"slope_at_300_K_meV_per_K": -0.56, "zero_point_shift_meV": -373, "shift_at_300_K_meV": -460}, "by_thermal_expansion": {"slope_at_300_K_meV_per_K": -0.13, "zero_point_shift_meV": -38, "shift_at_300_K_meV": -60}, "valence_edge_at_a_fixed_lattice": {"at": "Z", "slope_at_300_K_meV_per_K": 0.36, "zero_point_shift_meV": 259, "shift_at_300_K_meV": 314}, "conduction_edge_at_a_fixed_lattice": {"at": "Γ", "slope_at_300_K_meV_per_K": -0.2, "zero_point_shift_meV": -114, "shift_at_300_K_meV": -146}, "frohlich_coupling": {"hole": 4.0, "electron": 1.1}, "frohlich_binding_meV": {"hole": 272, "electron": 72}, "frohlich_mass_m_e": {"hole": 3.5, "electron": 0.24}, "mean_electronic_permittivity": 4.1, "mean_static_permittivity": 10.6, "mean_polar_phonon_meV": 68, "mean_phonon_meV": 42, "rms_displacement_along_one_axis_pm": {"O": {"0 K": 5.3, "300 K": 7.4}, "Zn": {"0 K": 4.1, "300 K": 7.7}, "Sn": {"0 K": 3.1, "300 K": 6.2}}, "volume_change_in_a_learned_potential_percent": {"0 K": 0.82, "300 K": 1.27}, "axes_change_at_300_K_in_a_learned_potential_percent": {"a": 0.31, "c": 0.65}}, "measured": ["Measured on Zn2SnO4 (Fd-3m): electronic permittivity 4.13 (film, optical reflectance).", "Measured on Zn2SnO4 (Fd-3m): electronic permittivity 4.06 (film, optical reflectance)."], "ground_state": {"method": "r²SCAN", "program": "our DFT code", "energy_above_hull_meV_per_atom": 8, "band_gap_eV": 2.01, "band_gap_with_spin_orbit_eV": 2.01, "magnetic_order": "none"}, "notes_on_the_results": {"notes": ["A second learned potential, PET-MAD, gives its own expansion, likewise of a structure that it relaxed, which moves the gap by −30 meV at 0 K and −44 meV at 300 K, with a slope of −0.088 meV/K.", "Halving that mesh moves the shifts at 0 and 300 K by 23 and 20 meV, and the slope by 0.02 meV/K.", "Another valley lies close to the valence edge, and may shift differently.", "In VASP's runs for the vibrations, the gap between the wave vectors of the ground state's edges is 2.00 eV before any shift."]}, "run_times": {"this_property": ["Our DFT code, r²SCAN single point, 8 runs (28 atoms): from 23 s (54 k-points) to 48 s (108 k-points) on 4 vCPUs (AMD EPYC), summing to 4.2 min.", "Our DFT code, r²SCAN DFPT permittivity and Born charges with their ground state (28 atoms, 54 k-points, 96-point k-mesh for the field's response in a reduced basis): 3.8 min on 16 vCPUs (AMD EPYC).", "The learned potential PET-OMAD, relaxation, and quasi-harmonic phonons in supercells (28-atom unit cell): 8.7 min on 4 vCPUs (AMD EPYC).", "Our DFT code, r²SCAN single point with band energies, 8 runs (28 atoms, 36 k-points): from 22 s (bands at 5 k-points) to 53 s (bands at 16 k-points) on 4 vCPUs (AMD EPYC), summing to 4.8 min.", "Our DFT code, r²SCAN single point with band energies, 2 runs (28 atoms, 36 k-points, bands at 32 k-points): 14 to 22 s each on 16 vCPUs.", "The learned potential PET-MAD, relaxation, and quasi-harmonic phonons in supercells (28-atom unit cell): 8.0 min on 4 vCPUs (AMD EPYC)."]}}